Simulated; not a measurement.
{"formula": "Tl10Hg3Cl16", "space_group": "I4/m", "property": "vacancy", "of": {"defect": "Hg vacancy", "site": ["Hg", "4d", 0, 0.5, 0.25], "charge": 0}, "method": {"name": "r²SCAN+rVV10 supercell, relaxed in a fixed cell", "program": "dft", "known_error": "In 25 pure metals the vacancy's energy was 0.3 eV from the measured one on average and up to 1.1 eV off, and five vacancies other than O's in compounds with a gap were 0.2 to 1.1 eV too low; no alloy or metallic compound was checked, and of magnetic compounds only two oxides, whose O vacancies were 0.3 and 0.9 eV too high."}, "notes": ["It is in a supercell of 87 atoms that repeats every 11.7 Å.", "In the compound the chemical potential of Hg is at most its element's, and wherever it is lower, the vacancy costs less by as much.", "Only the neutral defect was calculated, though in a crystal with a gap a charged one may cost less.", "An element's sites are numbered in the order in which the structure lists them.", "The values leave out spin–orbit coupling.", "The remaining notes are on the crystal's structure and ground state.", "Without spin–orbit coupling, the gap in r²SCAN+rVV10 of a halide of Tl or Pb is typically about 10% too narrow."], "caution": "Some of these results are doubtful; see the notes after them.", "values": {"formation_energy_with_its_atom_put_in_its_element_eV": 2.89, "the_same_with_no_atom_moved_eV": 3.9, "element_as": "solid Hg (space group R-3m)", "change_of_net_moment_muB": 2.0}, "structure": {"cell": {"a": 8.306, "c": 23.699}, "sites": [["Tl", "4e", 0, 0, 0.2632], ["Tl", "16i", 0.1326, 0.3363, 0.4105], ["Hg", "2a", 0, 0, 0], ["Hg", "4d", 0, 0.5, 0.25], ["Cl", "4e", 0, 0, 0.1002], ["Cl", "4e", 0, 0, 0.3993], ["Cl", "8h", 0.1512, 0.3257, 0], ["Cl", "16i", 0.173, 0.665, 0.3148]], "relaxed_in": "r²SCAN+rVV10", "starting_structure": "a calculated one from the Materials Project"}, "ground_state": {"method": "r²SCAN+rVV10", "program": "dft", "energy_above_hull_meV_per_atom": 9, "magnetic_order": "none"}, "notes_on_the_results": {"notes": ["Of the sites that DFT relaxed, the cheapest is Hg2.", "Relaxing moves the nearest atoms: 4 Cl by 0.04 to 0.21 Å outwards. The distances that shorten by 0.4 Å or more, to under 3.6 Å, are 2 Cl–Tl from 3.13 to 2.68 Å and 2 Cl–Tl from 3.56 to 3.15 Å.", "The crystal's gap in r²SCAN+rVV10 is 2.70 eV, and the vacancy leaves 2.0 empty states in it, about 0.5 eV above the valence band.", "Many real oxides, nitrides and halides trap a hole on one or two anions beside a cation's vacancy, and a functional without exact exchange tends to spread it. So such a vacancy's empty levels may lie much deeper in the gap, and nothing here shows that it is a shallow acceptor.", "A learned potential (PET-OMat) gave DFT its first guesses, and found no other low minimum by pushing the atoms around this vacancy. From the undistorted crystal, DFT reached the same energy. Four further starting structures for DFT had a new bond between two of the vacancy's anions. Those gave no clearly lower form. Also relaxed: Hg1 from its first guess, 0.22 eV higher (its largest move is Tl's 0.36 Å); Hg2 from a starting structure with bonded anions, 0.23 eV higher (its largest move is Cl's 1.08 Å and its shortest new contact is Cl–Cl at 2.00 Å); Hg2 from a starting structure with bonded anions, 0.28 eV higher (its largest move is Cl's 1.25 Å and its shortest new contact is Cl–Cl at 1.99 Å); Hg1 from a starting structure with bonded anions, 0.58 eV higher."]}, "run_times": {"this_property": ["The learned potential PET-OMat, relaxations of a supercell with a vacancy (86 atoms, 2 defect positions): 34 s on 16 vCPUs (Intel Xeon).", "r²SCAN+rVV10 relaxation in a fixed cell, 11 runs (3 k-points): from 23 s (86 atoms, 8 steps) to 4.2 min (86 atoms, spin-polarised, 12 steps) on 16 vCPUs, summing to 18 min.", "r²SCAN+rVV10 single point, 25 runs: from 12 s (29 atoms, 9 k-points) to 2.4 min (86 atoms, 12 k-points, spin-polarised) on 16 vCPUs, summing to 23 min.", "Together these used 11 vCPU-hours.", "Its runs, timed or not, include those on the perfect crystal, but not any shared ones behind its element's energy."]}}